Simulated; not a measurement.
{"formula": "NaSr2CeS4", "space_group": "P2/m", "property": "Bader charges", "method": {"name": "r²SCAN+rVV10, with Bader's analysis of the density", "program": "our DFT code", "known_error": "In our tests on over 100 crystals, our DFT code's and VASP's mean charges of an element differed by 0.01 e in the median, and by about 0.3 e at most, in perchlorates, where our DFT code's match a calculation with all the electrons."}, "notes": ["A Bader charge is not an oxidation state: in a salt it's usually smaller, and in an alloy it also counts how the atoms share the space.", "Our own script averages the atoms' charges, and gives any maximum of the density on a bond between two like atoms of a non-metal or metalloid to those atoms.", "The remaining notes are on the crystal's structure and ground state.", "r²SCAN leaves the 4f electron of trivalent Ce at the Fermi level, which can make an insulator a metal. A partly filled 4f shell has several states in r²SCAN, and a calculation can end in one that is up to 0.1 eV per atom above the lowest.", "Beside the open 4f shell of trivalent Ce, Eu or Yb, the gap in r²SCAN+rVV10 usually opens at the 4f levels, and was 4 to 8 times too narrow in our tests on five oxides.", "r²SCAN+rVV10 can choose the wrong magnetic order, or give one to a crystal that really has none."], "caution": "The crystal's structure or ground state is in some doubt; see the notes after the results.", "structure": {"cell": {"a": 7.176, "b": 4.208, "c": 7.204, "beta": 108.84}, "sites": [["Na", "1a", 0, 0, 0], ["Sr", "1f", 0, 0.5, 0.5], ["Sr", "1g", 0.5, 0, 0.5], ["Ce", "1e", 0.5, 0.5, 0], ["S", "2m", 0.2575, 0, 0.7617], ["S", "2n", 0.2582, 0.5, 0.244]], "relaxed_in": "r²SCAN+rVV10", "starting_structure": "a calculated one from the Alexandria database"}, "values": {"mean_charges_e": {"Na": 0.86, "Sr": 1.51, "Ce": 1.88, "S": -1.44}, "mean_basin_volumes_Å3": {"Na": 9.4, "Sr": 18.6, "Ce": 20.7, "S": 34.6}}, "ground_state": {"method": "r²SCAN+rVV10", "program": "our DFT code", "energy_above_hull_meV_per_atom": 30, "magnetic_order": "antiferromagnetic", "kind_of_order_is_decided_in_this_method": false}, "notes_on_the_results": {"notes": ["The remaining notes are on the crystal's structure and ground state.", "The magnetic order is undecided, since the states that were compared may fill their orbitals differently."]}, "run_times": {"this_property": ["Our DFT code, r²SCAN+rVV10 single point with Bader charges (16 atoms, 120 k-points, spin-polarised): 27 s on 16 vCPUs (AMD EPYC)."]}}